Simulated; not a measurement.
{"formula": "LiBaF3", "space_group": "Pm-3m", "property": "relaxed structure and ground state", "method": {"name": "r²SCANh", "program": "dft", "in_general": "The crystal is relaxed with density functional theory in a plane-wave PAW code, using r²SCANh, a hybrid of r²SCAN with a tenth of exact exchange, with spin. DFT starts from a learned potential's guess (PET-MAD or PET-OMat) where that lies near the starting structure, and from the starting structure too where the guess goes far. A few collinear magnetic orders are tried wherever a moment survives, and the relaxation keeps the starting symmetry unless such an order lowers it. All this is at 0 K, for perfectly ordered crystals, without zero-point energy, spin–orbit coupling, a Hubbard U or long-range dispersion forces. Here r²SCAN relaxes each crystal first and searches its magnetic orders. r²SCANh then relaxes it again on a coarser k-mesh, and its energy is corrected to the usual mesh by the change that r²SCAN shows between the two. That leaves an error of about 2 meV per atom in an insulator, and up to 20 in a metal. Where both functionals give a crystal no moments and a gap of over 0.15 eV, and r²SCAN shows that the coarser mesh displaces its structure, that is corrected in the same way."}, "structure": {"cell": {"a": 3.974}, "sites": [["Li", "1a", 0, 0, 0], ["Ba", "1b", 0.5, 0.5, 0.5], ["F", "3d", 0.5, 0, 0]], "relaxed_in": "r²SCANh", "starting_structure": "a calculated one from the Materials Project", "before_relaxation": {"space_group": "Pm-3m", "cell": {"a": 3.989}, "sites": [["Li", "1a", 0, 0, 0], ["Ba", "1b", 0.5, 0.5, 0.5], ["F", "3d", 0.5, 0, 0]]}}, "values": {"volume_Å3_per_atom": 12.55, "density_g_per_cm3": 5.32, "formation_energy_eV_per_atom": -3.832, "band_gap_eV": 8.43, "least_direct_gap_eV": 8.43, "magnetic_order": "none"}, "notes_on_the_results": {"notes": ["Relaxed LiBaF₃: space group Pm-3m, 5 atoms in the primitive cell, 12.55 Å³ per atom, 5.32 g/cm³", "Neighbours: Li has 6 F at 1.99 Å [LiF₆ octahedron]. Ba has 12 F at 2.81 Å [BaF₁₂ cuboctahedron]. F has 2 Li at 1.99 Å (180° apart) and 4 Ba at 2.81 Å. The shortest Li–Ba distance is 3.44 Å, Li–Li 3.97 Å and Ba–Ba 3.97 Å.", "Formation energy: −3.832 eV per atom, from bcc Li (space group Im-3m), bcc Ba (space group Im-3m) and F₂ molecules.", "Magnetism: no moments.", "r²SCAN had relaxed the crystal to 12.62 Å³ per atom.", "Band gap (r²SCANh): 8.43 eV, direct, at Γ. On this structure r²SCAN's gap is 7.41 eV, and direct."]}, "run_times": {"this_calculation": ["r²SCAN single point, 4 runs (5 atoms): from 2 s (54 k-points) to 3 s (686 k-points) on 4 vCPUs (AMD EPYC), summing to 11 s.", "r²SCAN relaxation (5 atoms, 128 k-points, 5 steps): 3 s on 4 vCPUs (AMD EPYC).", "r²SCANh relaxation (5 atoms, 54 k-points, 4 steps): 7 s on 16 vCPUs (AMD EPYC).", "r²SCAN single point with band energies, 2 runs (5 atoms, 128 k-points): 3 s (bands at 2 k-points) and 4 s (bands at 44 k-points) on 4 vCPUs (AMD EPYC).", "r²SCANh single point with band energies (5 atoms, 5×5×5 k-mesh, bands at 1 k-point): 6 s on 16 vCPUs (AMD EPYC).", "Together these used 4.9 vCPU-minutes."]}}